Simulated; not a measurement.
{"formula": "La3Pd2Al4", "space_group": "C2/m", "property": "plasma frequency and Fermi velocity", "method": {"name": "r²SCAN", "program": "The DFT code and BoltzTraP2 26.3.1", "known_error": "In our tests on 28 metals, its plasma frequencies missed the measured ones by 13% in the median and were mostly too high, most of all in the magnets Fe and FeSn, at 1.7 and 2.6 times the measured."}, "notes": ["BoltzTraP2 interpolated the bands from 2023 irreducible k-points. The sums over the Fermi surface are at 300 K, without spin–orbit coupling. The plasma frequency is Drude's, unscreened. All electrons are taken to have one mean free path λ, which isn't calculated. Correlations that make electrons heavier are left out."], "caution": "The crystal's structure or ground state is in some doubt; see the notes after the results.", "structure": {"cell": {"a": 11.141, "b": 4.58, "c": 8.532, "beta": 102.32}, "sites": [["La", "2a", 0, 0, 0], ["La", "4i", 0.3951, 0, 0.2986], ["Pd", "4i", 0.3085, 0, 0.6358], ["Al", "4i", 0.1136, 0, 0.4172], ["Al", "4i", 0.2783, 0, 0.9196]], "relaxed_in": "r²SCAN", "starting_structure": "a calculated one from the Alexandria database"}, "values": {"plasma_frequency_eV": 2.91, "rms_fermi_velocity_1e5_m_per_s": 3.31, "resistivity_times_mean_free_path_1e-16_ohm_m2": 21.4, "lowest_plasma_frequency_eV": 2.64, "highest_plasma_frequency_eV": 3.05, "resistivity_times_mean_free_path_along_best_axis_1e-16_ohm_m2": 20.3, "resistivity_times_mean_free_path_along_worst_axis_1e-16_ohm_m2": 23.8}, "ground_state": {"method": "r²SCAN", "program": "dft", "energy_above_hull_meV_per_atom": 91, "magnetic_order": "none"}, "notes_on_the_results": {"notes": ["The plasma frequency is 3.05 eV along b, 3.01 at 10° from [10−1] and 2.64 at 22° from the normal to the ab plane, with a root mean square of 2.91. On their own k-mesh, these sums have 0.70 states per eV and atom at the Fermi level.", "The resistivity times λ is 23.8 × 10⁻¹⁶ Ω m² at 3° from [101] and 20.3 across that direction, with a harmonic mean of 21.4.", "The remaining notes are on the crystal's structure and ground state.", "Started from a learned potential's guess instead, DFT relaxes the crystal into another form, with space group C2/m and 23.96 Å³ per atom, which is 26 meV per atom lower.", "Another structure of this formula, one from Alexandria in space group C2/m too but with its atoms arranged differently, lies 41 meV per atom below the crystal."]}, "run_times": {"this_property": ["r²SCAN single point with band energies, 8 runs (9 atoms, 240 k-points): from 11 s (bands at 113 k-points) to 41 s (bands at 1,012 k-points) on 16 vCPUs (Intel Xeon), summing to 3.4 min.", "BoltzTraP2, band interpolation and Boltzmann transport, 4 runs (9 atoms, 6 bands): from 3 s (113 irreducible k-points) to 19 s (2,023 irreducible k-points) on 4 vCPUs (AMD EPYC), summing to 31 s.", "Together these used 56 vCPU-minutes."]}}